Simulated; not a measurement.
{"formula": "KCuHfSeS2", "space_group": "Cmcm", "property": "effective masses", "method": {"name": "r²SCAN without spin–orbit coupling or phonons, as the bare bands' conductivity masses, averaged over each edge's carriers at 300 K", "program": "The DFT code and BoltzTraP2 26.3.1"}, "notes": ["A carrier's mass is the harmonic mean over directions.", "The distance to the next band is the least at one k-point, among the states within 0.1 eV of the edge.", "Values are capped at 50 mₑ. A heavier mass is only rough, and the interpolation's noise can make it far too light.", "Coordinates of k are in the reciprocal axes of the conventional cell.", "The remaining notes are on the crystal's structure and ground state.", "r²SCAN puts Cu's and Ag's filled d levels too high, so such a compound's gap is typically 0.6 to 1.1 eV too narrow, and can close."], "caution": "Some of these results are doubtful; see the notes after them.", "structure": {"cell": {"a": 3.758, "b": 14.487, "c": 9.989}, "sites": [["K", "4c", 0, 0.2424, 0.25], ["Cu", "4c", 0, 0.5328, 0.25], ["Hf", "4a", 0, 0, 0], ["Se", "4c", 0, 0.9263, 0.25], ["S", "8f", 0, 0.385, 0.5567]], "relaxed_in": "r²SCAN", "starting_structure": "a calculated one from the Open Quantum Materials Database"}, "values": {"electron_mass_mₑ": 0.74, "electron_masses_by_direction_mₑ": {"along a": 0.27, "along c": 3.9, "along b": 15}, "electron_density_of_states_mass_mₑ": 2.3, "effective_density_of_conduction_states_at_300_K_per_cm3": 8.9e+19, "conduction_bottom_at": "zone-boundary point k = (0, 1, 0)", "distance_to_the_next_conduction_band_eV": 0.0, "hole_mass_mₑ": 0.57, "hole_masses_by_direction_mₑ": {"along a": 0.26, "along c": 0.72, "along b": "over 50"}, "hole_density_of_states_mass_mₑ": 1.4, "effective_density_of_valence_states_at_300_K_per_cm3": 4e+19, "valence_top_at": "Γ", "distance_to_the_next_valence_band_eV": 0.31}, "ground_state": {"method": "r²SCAN", "program": "dft", "energy_above_hull_meV_per_atom": 14, "magnetic_order": "none"}, "notes_on_the_results": {"notes": ["The conduction band comes within 0.02 eV of its bottom at Γ too.", "Holes, whose edge lies at Γ: 0.26 mₑ along a, 0.72 along c and 60 along b, with a harmonic mean of 0.57. Their density-of-states mass, with all bands and valleys, is 1.37 mₑ. At the edge's own wavevector, the next band lies 0.38 eV lower. Among the states within 0.1 eV of the edge, that vertical distance falls to about 0.31 eV.", "HSE06 puts a band edge in another valley, so the masses may differ from these.", "The gap of these bands, 0.75 eV, is well under HSE06's with spin–orbit coupling, 1.30, so a light band's mass is probably too light."], "on_the_method": {"known_error": "These bands' gap is far from HSE06's, which our tests don't cover, and a light band's mass can then be off by a factor of two or more."}}, "run_times": {"this_property": ["r²SCAN single point with band energies, 6 runs (12 atoms, 96 k-points): from 7 s (bands at 54 k-points) to 22 s (bands at 140 k-points) on 16 vCPUs, summing to 88 s.", "BoltzTraP2, band interpolation and Boltzmann transport (12 atoms, 4 bands, 664 irreducible k-points): 18 s on 4 vCPUs (Intel Xeon).", "Together these used 25 vCPU-minutes."]}}